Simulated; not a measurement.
{"formula": "W18O49", "space_group": "P2/m", "property": "a calculation that gave no result", "of": "relaxed structure and ground state", "method": {"name": "r²SCAN", "program": "ABINIT 10.8.3", "in_general": "The crystal is relaxed with density functional theory in ABINIT, a plane-wave PAW code, using r²SCAN, a meta-GGA functional, with spin. DFT starts from a learned potential's guess (PET-MAD or PET-OMat) where that lies near the starting structure, and from the starting structure too where the guess goes far. A few collinear magnetic orders are tried wherever a moment survives, and the relaxation keeps the starting symmetry unless such an order lowers it. All this is at 0 K, for perfectly ordered crystals, without zero-point energy, spin–orbit coupling, a Hubbard U or long-range dispersion forces. ABINIT's PAW files are the JTH set, which was made with PBE.", "caveats": ["This is the oxide that is also written WO₂.₇₂."]}, "notes": ["Its times may leave out other runs that it had begun."], "structure": {"relaxed_in": null, "starting_structure": "a calculated one from the Materials Project", "before_relaxation": {"space_group": "P2/m", "cell": {"a": 14.199, "b": 3.859, "c": 18.287, "beta": 109.71}, "sites": [["W", "2m", 0.0254, 0, 0.7766], ["W", "2m", 0.083, 0, 0.5834], ["W", "2m", 0.1252, 0, 0.0849], ["W", "2m", 0.1921, 0, 0.4176], ["W", "2m", 0.2537, 0, 0.7605], ["W", "2m", 0.2865, 0, 0.9506], ["W", "2m", 0.3449, 0, 0.2797], ["W", "2m", 0.3725, 0, 0.6277], ["W", "2m", 0.4998, 0, 0.8568], ["O", "1a", 0, 0, 0], ["O", "2m", 0.0289, 0, 0.146], ["O", "2m", 0.0738, 0, 0.4687], ["O", "2m", 0.0862, 0, 0.312], ["O", "2m", 0.105, 0, 0.6998], ["O", "2m", 0.1756, 0, 0.8413], ["O", "2m", 0.2067, 0, 0.0231], ["O", "2m", 0.2267, 0, 0.1898], ["O", "2m", 0.2336, 0, 0.6398], ["O", "2m", 0.2896, 0, 0.3589], ["O", "2m", 0.3081, 0, 0.5215], ["O", "2m", 0.3619, 0, 0.8711], ["O", "2m", 0.3891, 0, 0.7455], ["O", "2m", 0.4115, 0, 0.1961], ["O", "2m", 0.4145, 0, 0.0414], ["O", "2m", 0.4882, 0, 0.3512], ["O", "2n", 0.0338, 0.5, 0.7772], ["O", "2n", 0.0812, 0.5, 0.5835], ["O", "2n", 0.1251, 0.5, 0.0878], ["O", "2n", 0.1899, 0.5, 0.4208], ["O", "2n", 0.2527, 0.5, 0.7606], ["O", "2n", 0.2853, 0.5, 0.9495], ["O", "2n", 0.3498, 0.5, 0.2793], ["O", "2n", 0.3721, 0.5, 0.6322], ["O", "2n", 0.4906, 0.5, 0.8563]]}}, "notes_on_the_results": {"notes": ["It was stopped before it finished."]}, "run_times": {"this_calculation": ["The learned potential PET-MAD, first guess at the structure, which DFT may not use (67 atoms): 29 s on 4 vCPUs (Intel Xeon).", "ABINIT, r²SCAN single point, 2 runs (67 atoms, 6 k-points, spin-polarised, light settings): 64 to 86 min each on 16 vCPUs (AMD EPYC).", "The learned potential PET-OMat, finite-difference Hessian to precondition DFT's relaxation, 2 runs (67 atoms): 26 to 29 s each on 4 vCPUs (Intel Xeon).", "ABINIT, r²SCAN relaxation, unfinished, 2 runs (67 atoms, spin-polarised): 8.0 h (24 k-points) and 8.0 h (12 k-points) on 16 vCPUs (AMD EPYC).", "Together these used 296 vCPU-hours."]}}